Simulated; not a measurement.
{"formula": "C20H10F10", "space_group": "P-1", "property": "orbital make-up of the electronic states", "method": {"name": "r²SCAN+rVV10, with Löwdin's projections of the states", "program": "our DFT code", "known_error": "In our tests on 61 crystals, our DFT code and VASP agreed within 0.05 eV on a centre and 1 point on a share nine times in ten, but another choice of orbitals often changes a share by 10 to 60% of itself, and typically moves a centre by 0.1 eV, or by 0.3 for an early metal's d and 0.7 for a metal's p."}, "notes": ["Our DFT code projects the states on free atoms' orbitals, made orthogonal by Löwdin's method, and our own script averages over energy, so counts and shares are approximate.", "A shell's centre is the mean energy of the middle 80% of its filled states, over all its element's atoms, and its marks are the means around their 10% and 90% points. Its count includes its share of the bonds, so a formally empty shell has one too.", "Energies are from the valence-band top, and states are counted down to −12 eV. A shell may have gaps between its marks, so its centre is a mean and needn't be a level. Weight in a distant band can pull a mark far out, and the centre too.", "The shares of the highest filled and the lowest empty state are means over any states that are degenerate with them. Those within 0.3 eV can differ, since a flatter band nearby can outweigh that state.", "The rest of the states lies in shells that aren't named, such as most elements' outer s, or in no orbital, as between the atoms."], "caution": "Some of these results are doubtful; see the notes after them.", "structure": {"cell": {"a": 5.768, "b": 8.434, "c": 8.856, "alpha": 72.45, "beta": 83.35, "gamma": 79.41}, "sites": [["C", "2i", 0.0484, 0.0247, 0.0463], ["C", "2i", 0.0807, 0.2332, 0.1824], ["C", "2i", 0.0842, 0.4556, 0.7579], ["C", "2i", 0.1368, 0.4562, 0.2876], ["C", "2i", 0.1427, 0.6762, 0.8632], ["C", "2i", 0.1579, 0.0728, 0.1461], ["C", "2i", 0.2195, 0.3022, 0.2586], ["C", "2i", 0.2238, 0.5232, 0.8334], ["C", "2i", 0.292, 0.8502, 0.4029], ["C", "2i", 0.3567, 0.9432, 0.2274], ["H", "2i", 0.1477, 0.3354, 0.735], ["H", "2i", 0.2516, 0.7283, 0.922], ["H", "2i", 0.2465, 0.5067, 0.3474], ["H", "2i", 0.3966, 0.4561, 0.8693], ["H", "2i", 0.3921, 0.2371, 0.2951], ["F", "2i", 0.0927, 0.7875, 0.4131], ["F", "2i", 0.2628, 0.9533, 0.4942], ["F", "2i", 0.4195, 0.8204, 0.1534], ["F", "2i", 0.4443, -0.0086, 0.7735], ["F", "2i", 0.4645, 0.7225, 0.4586]], "relaxed_in": "r²SCAN+rVV10", "starting_structure": "a measured one from the Crystallography Open Database"}, "values": {"filled_shells": {"C 2p": {"electrons_per_atom": 2.5, "centre_eV": -5.25, "lower_mark_eV": -10.3, "upper_mark_eV": -1.2}, "H 1s": {"electrons_per_atom": 0.7, "centre_eV": -5.79, "lower_mark_eV": -9.9, "upper_mark_eV": -3.1}, "F 2p": {"electrons_per_atom": 5.1, "centre_eV": -6.7, "lower_mark_eV": -10.3, "upper_mark_eV": -4.7}}, "shares_within_0.3_eV_of_the_valence_band_top_percent": {"C 2p": 97, "F 2p": 2, "the rest": 1}, "shares_within_0.3_eV_of_the_conduction_band_bottom_percent": {"C 2p": 94, "F 2p": 3, "the rest": 3}, "shares_of_the_highest_filled_state_percent": {"C 2p": 97, "F 2p": 2, "the rest": 1}, "shares_of_the_lowest_empty_state_percent": {"C 2p": 94, "F 2p": 3, "the rest": 4}}, "ground_state": {"method": "r²SCAN+rVV10", "program": "our DFT code", "energy_above_hull_meV_per_atom": 324, "magnetic_order": "none"}, "notes_on_the_results": {"notes": ["What a shell has below the lowest energy that is counted, as in the 2s bands of N, O and F, is left out, so its count can be short. That limit may run through a band here, so the marks and centres of C 2p and F 2p may depend on it.", "The remaining notes are on the crystal's structure and ground state.", "Its volume ends 10% smaller than in the measured structure from which it began. The calculation leaves out thermal and zero-point expansion.", "In our tests on crystals of molecules, so narrow a gap in r²SCAN+rVV10 was typically 25 to 40% narrower than HSE06's, which may itself be too narrow."]}, "run_times": {"this_property": ["Our DFT code, r²SCAN+rVV10 single point with density of states (40 atoms, 60 k-points, 490-point k-mesh for the density of states): 53 s on 16 vCPUs (AMD EPYC)."]}}